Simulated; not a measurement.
{"formula": "BiNi2Te3", "space_group": "C2/m", "property": "electric field gradients and quadrupole couplings", "method": {"name": "r²SCAN+rVV10", "program": "our DFT code", "known_error": "In our tests on 74 crystals, 83 quadrupole couplings of various elements lay typically 10% from the measured ones, and within 25% four times in five, though small ones can be far off."}, "notes": ["The gradients are for atoms at rest. Vzz is the tensor's principal value of largest size. A coupling is the size of eQVzz/h, for the isotope's tabulated quadrupole moment Q (Stone, IAEA, INDC(NDS)-0833, 2021, and for Bi arXiv:2503.19488). A site's number counts its element's sites in the structure's order. The gradients are calculated with harder PAW data than usual, which can change the gradients at elements other than Bi by about a tenth.", "Spin–orbit coupling is left out, which can move the gradients at and beside Bi and Te. In our tests it moved some heavy elements' by next to nothing, and Bi's in Bi₂Se₃ by over half."], "caution": "Some of these results are doubtful; see the notes after them.", "structure": {"cell": {"a": 12.873, "b": 3.85, "c": 12.732, "beta": 117.04}, "sites": [["Bi", "4i", 0.1072, 0, 0.2324], ["Ni", "4i", 0.1254, 0, 0.8841], ["Ni", "4i", 0.3701, 0, 0.6132], ["Te", "4i", 0.1509, 0, 0.5266], ["Te", "4i", 0.3525, 0, 0.9745], ["Te", "4i", 0.4101, 0, 0.2608]], "relaxed_in": "r²SCAN+rVV10", "starting_structure": "a guess, made by putting other elements into another crystal's structure, and relaxing or resizing it with learned potentials"}, "values": {"sites": {"Bi": {"Vzz_1e21_V_per_m2": 26.2, "asymmetry": 0.67, "Vzz_axis": "at 49° to its shortest bond (to Ni)", "isotope": "209Bi", "quadrupole_coupling_size_MHz": 267, "highest_NQR_line_MHz": 42.9}, "Ni1": {"Vzz_1e21_V_per_m2": -2.28, "asymmetry": 0.16, "isotope": "61Ni", "quadrupole_coupling_size_MHz": 8.93, "highest_NQR_line_MHz": 4.48}, "Ni2": {"Vzz_1e21_V_per_m2": 1.17, "asymmetry": 0.48, "isotope": "61Ni", "quadrupole_coupling_size_MHz": 4.59, "highest_NQR_line_MHz": 2.38}, "Te1": {"Vzz_1e21_V_per_m2": 1.97, "asymmetry": 0.85}, "Te2": {"Vzz_1e21_V_per_m2": 8.07, "asymmetry": 0.12}, "Te3": {"Vzz_1e21_V_per_m2": 6.87, "asymmetry": 0.6}}}, "ground_state": {"method": "r²SCAN+rVV10", "program": "our DFT code", "energy_above_hull_meV_per_atom": 0, "magnetic_order": "none"}, "notes_on_the_results": {"notes": ["By Löwdin's projections, Bi's p orbital along the axis of Vzz holds 0.95 electrons, and the two across it 1.05 each on average. These counts move charge from anions to cations, so they compare only between sites with like neighbours, and to about 0.03 electron. In our tests an imbalance of under 0.2 electron followed the gradient poorly.", "The gradient at Ni1 and Ni2 is less sure than the known error says. In our repeats of gradients over 0.3 × 10²¹ V/m² that passed our other checks, our DFT code's and VASP's sizes differed by over a quarter at 17 of 48 sites of Ni and 12 of 44 of Ir, against 4% of all others.", "At Ni1, Ni2, Te1, Te2 and Te3, a coarser mesh of k-points may change the gradient by up to a quarter, or by 0.04 × 10²¹ V/m² where it is small.", "Where the asymmetry is near 1, Vzz's sign and axis say little."]}, "run_times": {"this_property": ["Our DFT code, r²SCAN+rVV10 single point with electric field gradients, 2 runs (12 atoms, 800 eV cutoff): 68 s (392 k-points) and 1.8 min (735 k-points) on 16 vCPUs (AMD EPYC).", "Our DFT code, r²SCAN+rVV10 single point (12 atoms, 392 k-points): 24 s on 16 vCPUs (AMD EPYC).", "Together these used 53 vCPU-minutes."]}}